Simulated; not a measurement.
{"formula": "Rb2KU2O7", "space_group": "Cmcm", "property": "orbital make-up of the electronic states", "method": {"name": "r²SCAN+U (U = 1 eV on uranium), with Löwdin's projections of the states", "program": "dft", "known_error": "We haven't tested it with a U on an f shell, and without a U another choice of orbitals often changes a share by 10 to 60% of itself, and typically moves a centre by 0.1 eV, or by 0.3 for an early metal's d and 0.7 for a metal's p."}, "notes": ["The DFT code projects the states on free atoms' orbitals, made orthogonal by Löwdin's method, and our own script averages over energy, so counts and shares are approximate.", "A shell's centre is the mean energy of the middle 80% of its filled states, over all its element's atoms, and its marks are the means around their 10% and 90% points. Its count includes its share of the bonds, so a formally empty shell has one too.", "What a shell has below the lowest energy that is counted, as in the 2s bands of N, O and F, is left out, so its count can be short.", "Energies are from the valence-band top, and states are counted down to −12 eV, or −17 for Rb 4p and K 3p. A shell may have gaps between its marks, so its centre is a mean and needn't be a level. Weight in a distant band can pull a mark far out, and the centre too.", "The U lowers the filled states of the shell that it acts on and raises the empty ones, so these figures depend on its size.", "In reality the 5f states of U are much changed by spin–orbit coupling and by correlation, which are left out, so their figures are only a rough guide.", "The shares of the highest filled and the lowest empty state are means over any states that are degenerate with them. Those within 0.3 eV can differ, since a flatter band nearby can outweigh that state.", "Most metals' empty p shells aren't projected on, so their neighbours' counts and shares take in part of that weight.", "The d shell of U is wide enough to take in part of the neighbours' states, so its weight in the filled states can be too high.", "These states are calculated without spin–orbit coupling, which would split Rb 4p.", "The remaining notes are on the crystal's structure and ground state.", "The ground state's moments on uranium are the spins alone, without the orbital moments that spin–orbit coupling brings. The real moments on uranium, and their order, may be quite different, or they may vanish.", "In our tests on UO₂, CeO₂ and CeF₃, the gap in r²SCAN+U was about 1 to 3 eV too narrow (against the measured gaps in Chen and Kaltsoyannis, J. Phys. Chem. C 126, 11426, 2022; Lukens et al., Chemical Science, 2023; and Itoh et al., Journal of Luminescence, 2009).", "With spin–orbit coupling a gap in r²SCAN+U is usually too narrow, so it needn't be nearer the real one than the gap without.", "r²SCAN+U can choose the wrong magnetic order, or give one to a crystal that really has none.", "With a U, an order of the f orbitals can distort a crystal far more than it really does."], "caution": "The crystal's structure or ground state is in some doubt; see the notes after the results.", "structure": {"cell": {"a": 6.122, "b": 22.655, "c": 6.122}, "sites": [["Rb", "4c", 0, 0.0587, 0.25], ["Rb", "4c", 0, 0.4415, 0.25], ["K", "4c", 0, 0.25, 0.25], ["U", "4c", 0, 0.6548, 0.25], ["U", "4c", 0, 0.8438, 0.25], ["O", "4c", 0, 0.5678, 0.25], ["O", "4c", 0, 0.752, 0.25], ["O", "4c", 0, 0.9299, 0.25], ["O", "16h", 0.2456, 0.1579, 0.5041]], "relaxed_in": "r²SCAN+U (U = 1 eV on uranium)", "starting_structure": "a calculated one from the Alexandria database"}, "values": {"filled_shells": {"Rb 4p": {"electrons_per_atom": 5.9, "centre_eV": -10.42, "lower_mark_eV": -10.6, "upper_mark_eV": -10.3}, "K 3p": {"electrons_per_atom": 6.0, "centre_eV": -12.97, "lower_mark_eV": -13.0, "upper_mark_eV": -12.9}, "U 6d": {"electrons_per_atom": 1.7, "centre_eV": -3.95, "lower_mark_eV": -5.1, "upper_mark_eV": -2.8}, "U 5f": {"electrons_per_atom": 2.5, "centre_eV": -2.25, "lower_mark_eV": -3.7, "upper_mark_eV": 0.0}, "O 2p": {"electrons_per_atom": 4.7, "centre_eV": -2.87, "lower_mark_eV": -4.4, "upper_mark_eV": -1.5}}, "shares_within_0.3_eV_of_the_valence_band_top_percent": {"U 5f": 99}, "shares_within_0.3_eV_of_the_conduction_band_bottom_percent": {"U 5f": 100}, "shares_of_the_highest_filled_state_percent": {"U 5f": 99}, "shares_of_the_lowest_empty_state_percent": {"U 5f": 100}, "other_spins_edge_below_the_valence_band_top_eV": 0.91, "other_spins_edge_above_the_conduction_band_bottom_eV": 0.04, "top_and_bottom_have_opposite_spins": true}, "ground_state": {"method": "r²SCAN+U", "program": "dft", "energy_above_hull_meV_per_atom": 27, "magnetic_order": "ferromagnetic"}, "notes_on_the_results": {"notes": ["The highest energy at which Rb 4p holds most of the states is −10.23 eV, and the next band begins 4.90 eV above that. The highest energy at which K 3p holds most of the states is −12.88 eV, and the next band begins 2.15 eV above that.", "The remaining notes are on the crystal's structure and ground state.", "The crystal's structure is within 0.1 Å of space group I4/mmm.", "The crystal's relaxation began in space group I4/mmm with 12 atoms in the primitive cell, and didn't keep that symmetry.", "The electrons with a U may settle in several states, and this is the lowest that a search found in this cell."]}, "run_times": {"this_property": ["r²SCAN+U single point with density of states (24 atoms, 100 k-points, 900-point k-mesh for the density of states, spin-polarised): 4.1 min on 16 vCPUs (Intel Xeon)."]}}